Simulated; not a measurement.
{"material": "amorphous Zr₅₀Mo₃₉Ni₁₁", "family": "amorphous metals", "design": {"base": "Zr", "second": "Mo", "second_percent": 39, "third": "Ni", "third_percent": 11, "fourth": null, "fourth_percent": 0}, "nominal_atomic_percent": {"Mo": 39.0, "Ni": 11.0, "Zr": 50.0}, "method": "The learned potential PET-MAD-S 1.6 cooled 6 melts of about 100 atoms (starting temperature 1900 to 2100 K) at 15 to 16 K/ps, with its pressure corrected to DFT's, to 45% of their starting temperature, and then to 300 K in a few ps. r²SCAN then relaxed each glass's atoms and volume at 0 K. So fast a quench leaves more disorder than a real glass has, and the composition may really crystallise or unmix. VASP then calculated the cells in r²SCAN at one k-point, without spin. A cell counts as relaxed if no force is over 0.15 eV/Å. For the moduli, our DFT code relaxed the atoms of each cell further, to a tolerance of 0.01 eV/Å, in r²SCAN at one k-point, at VASP's volume and with spin treated as in VASP. In the cells that gave moduli, no atom moved by more than 0.13 Å. Our DFT code then relaxed the atoms again under each of six strains, at ±1%. A cell gives no moduli if an atom then moves by over 0.15 Å. The cells that stay elastic may be stiffer than the others. A standard error from two or three cells can be far too small. One k-point is coarse for a metal, so a finer mesh could move the moduli either way. The moduli are Voigt's averages, an upper bound. Neighbours are counted within the mean of their solid-angle shells, and their means are over the atoms. The mean bond length averages each kind of bond's median. The formation energy is from the elements' crystals and molecules, whose runs had their own cutoff and k-meshes, with no correction.", "check_against_measurements": {"summary": "Against measurements on amorphous metals, this method's mean error, and its root-mean-square error in a change, were: density 3% high and 9% (31 cases); Young's modulus 9% low and 17% (58 cases, and 2 with no value). Over amorphous materials of all sorts, they were 1% high and 2% for 50 bond lengths, and 1% high and 13% for 53 coordination numbers. No formation energy or thermal conductivity was compared. Magnetisations were compared almost only for alloys rich in Fe, Co and Ni. The spins start parallel, so a dilute alloy can keep a moment here and really be no ferromagnet, as Co₄₅Y₅₅ did, with 0.12 T. Moduli for which DFT relaxed the atoms under strain, as here, weren't compared with measurements. In those that were, a learned potential proposed how the atoms shift, which relaxes them less fully, and so gives stiffer values. So this record's method is probably further below measured moduli, on average, than that comparison shows.", "properties": {"density": {"bar": "missed, with an error in a change of 9%, against a bar of 5.5% and 80% for predicting no change", "least_change_taken_as_resolved": "10%"}, "Young's modulus": {"bar": "unchecked", "least_change_taken_as_resolved": "22%"}}}, "density_g_per_cm3": {"mean": 7.893, "standard_error": 0.007, "cells": 6}, "youngs_modulus_gpa": {"mean": 71.448, "standard_error": 4.52, "cells": 3}, "mean_coordination": {"mean": 12.547, "standard_error": 0.033, "cells": 6}, "mean_bond_length_angstrom": {"mean": 3.015, "standard_error": 0.004, "cells": 6}, "formation_energy_ev_per_atom": {"mean": 0.071, "standard_error": 0.003, "cells": 6}, "reuss_lower_bound_on_youngs_modulus_gpa": 67.73, "neighbours": {"Mo": {"Mo": {"number": 4.12, "median_distance_angstrom": 2.775}, "Ni": {"number": 0.816, "median_distance_angstrom": 2.769}, "Zr": {"number": 6.936, "median_distance_angstrom": 3.043}}, "Ni": {"Mo": {"number": 2.894, "median_distance_angstrom": 2.769}, "Ni": {"number": 0.788, "median_distance_angstrom": 2.596}, "Zr": {"number": 6.727, "median_distance_angstrom": 2.794}}, "Zr": {"Mo": {"number": 5.41, "median_distance_angstrom": 3.043}, "Ni": {"number": 1.48, "median_distance_angstrom": 2.794}, "Zr": {"number": 6.653, "median_distance_angstrom": 3.242}}}, "notes_on_the_results": {"remarks": ["Cell 1 gave no elastic constants. An atom moved by over 0.15 Å under a strain of 1%, which doesn't count as elastic.", "Cell 4 gave no elastic constants. An atom moved by over 0.15 Å under a strain of 1%, which doesn't count as elastic.", "Cell 6 gave no elastic constants. An atom moved by over 0.15 Å under a strain of 1%, which doesn't count as elastic."]}, "run_times": ["tight r²SCAN relaxation in our DFT code, 6 runs (100 atoms): 52 to 245 s each on 16 vCPUs (AMD EPYC, Intel Xeon).", "r²SCAN relaxations in our DFT code at a strain of each sign, 23 runs (100 atoms): 96 to 357 s each on 16 vCPUs (AMD EPYC, Intel Xeon)."]}